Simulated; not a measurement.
{"formula": "LiOsO3", "space_group": "R-3c", "property": "infrared spectrum", "method": {"name": "r²SCAN, from the harmonic vibrations at Γ and the Born charges, with those charges from Berry phases, and with the electronic permittivity in HSE06", "program": "dft", "known_error": "In our tests of r²SCAN on 200 measured infrared and Raman lines of 41 crystals, half of the frequencies were within 1.6% and nine in ten within 7%, soft ones worst, but no intensity was compared with a measurement; none of those tests was on a magnet."}, "notes": ["In our tests HSE06's electronic permittivity was 5% below the measured one in MnO, and 7 to 25% below PBEsol+U's in four oxides.", "By symmetry, the optical modes are A1g + 4Eg, seen in Raman spectra alone; 3A2u + 5Eu, seen in infrared spectra alone; and 2A1u + 3A2g, seen in neither.", "The lines are at their harmonic, transverse frequencies, and a negative one is imaginary. Stability away from Γ wasn't calculated. Intensities are areas, averaged over directions and for a mole of the formula as it's written. A relative one has the largest as 100, and is null where symmetry forbids the line. Brackets give the direction of the field that is absorbed. Only the main shares of the kinetic energy are given.", "The values leave out spin–orbit coupling.", "The remaining notes are on the crystal's structure and ground state.", "A real form can lie above another if it is made at high pressure or temperature. DFT can also misrank two forms, as r²SCAN puts rutile above anatase, and hcp Co above bcc.", "With spin–orbit coupling a gap in r²SCAN is usually too narrow, so it needn't be nearer the real one than the gap without.", "The magnetic orders were compared without spin–orbit coupling, which is strong on Os, and can change which is lowest.", "r²SCAN can choose the wrong magnetic order, or give one to a crystal that really has none."], "caution": "Some of these results are doubtful; see the notes after them.", "values": {"infrared_active_lines": 8, "strongest_line_cm-1": null, "as_calculated_for_the_unstable_structure": {"strongest_line_cm-1": 630, "its_intensity_km_per_mol": 2707, "total_intensity_km_per_mol": 10782, "highest_polar_longitudinal_frequency_cm-1": 819, "lines": [{"frequency_cm-1": -152, "symmetry": "A2u (∥ c)", "relative_intensity": 15, "raman_active": false, "kinetic_energy": "Li 92%"}, {"frequency_cm-1": -105, "symmetry": "A2g", "relative_intensity": null, "raman_active": false, "kinetic_energy": "Li 96%"}, {"frequency_cm-1": 213, "symmetry": "Eg", "relative_intensity": null, "raman_active": true, "kinetic_energy": "O 93%"}, {"frequency_cm-1": 225, "symmetry": "Eu (⊥ c)", "relative_intensity": 15, "raman_active": false, "kinetic_energy": "Os 83%"}, {"frequency_cm-1": 243, "symmetry": "A1u", "relative_intensity": null, "raman_active": false, "kinetic_energy": "Os 99%"}, {"frequency_cm-1": 269, "symmetry": "Eu (⊥ c)", "relative_intensity": 6, "raman_active": false, "kinetic_energy": "O 94%"}, {"frequency_cm-1": 312, "symmetry": "Eu (⊥ c)", "relative_intensity": 41, "raman_active": false, "kinetic_energy": "O 52%, Os 36%"}, {"frequency_cm-1": 317, "symmetry": "A2u (∥ c)", "relative_intensity": 48, "raman_active": false, "kinetic_energy": "O 74%, Os 20%"}, {"frequency_cm-1": 409, "symmetry": "A1g", "relative_intensity": null, "raman_active": true, "kinetic_energy": "O 100%"}, {"frequency_cm-1": 410, "symmetry": "Eg", "relative_intensity": null, "raman_active": true, "kinetic_energy": "O 71%, Li 29%"}, {"frequency_cm-1": 410, "symmetry": "A2g", "relative_intensity": null, "raman_active": false, "kinetic_energy": "O 96%"}, {"frequency_cm-1": 415, "symmetry": "A1u", "relative_intensity": null, "raman_active": false, "kinetic_energy": "O 99%"}, {"frequency_cm-1": 509, "symmetry": "Eu (⊥ c)", "relative_intensity": 78, "raman_active": false, "kinetic_energy": "Li 76%, O 24%", "motion": "stretches Li–O"}, {"frequency_cm-1": 528, "symmetry": "Eg", "relative_intensity": null, "raman_active": true, "kinetic_energy": "Li 64%, O 36%", "motion": "stretches Li–O"}, {"frequency_cm-1": 576, "symmetry": "A2u (∥ c)", "relative_intensity": 96, "raman_active": false, "kinetic_energy": "O 98%", "motion": "stretches Os–O"}, {"frequency_cm-1": 630, "symmetry": "Eu (⊥ c)", "relative_intensity": 100, "raman_active": false, "kinetic_energy": "O 96%", "motion": "stretches Os–O"}, {"frequency_cm-1": 720, "symmetry": "Eg", "relative_intensity": null, "raman_active": true, "kinetic_energy": "O 100%", "motion": "stretches Os–O"}, {"frequency_cm-1": 781, "symmetry": "A2g", "relative_intensity": null, "raman_active": false, "kinetic_energy": "O 100%", "motion": "stretches Os–O"}]}}, "structure": {"cell": {"a": 5.1, "c": 13.145}, "sites": [["Li", "6a", 0, 0, 0.25], ["Os", "6b", 0, 0, 0], ["O", "18e", 0.3744, 0, 0.25]], "relaxed_in": "r²SCAN", "starting_structure": "a calculated one from the Materials Project"}, "ground_state": {"method": "r²SCAN", "program": "dft", "energy_above_hull_meV_per_atom": 7, "magnetic_order": "antiferromagnetic"}, "notes_on_the_results": {"notes": ["Only a few kinds of bond are examined in naming a mode's motion, so it may also stretch others. The measured lines, matched by symmetry and order, are from Jin et al. (arXiv:1703.02701; at 300 K).", "The second strongest line, at 576 cm⁻¹, is 96% as strong as the strongest, so a small error could make them change places. No line or strength counts as a value, since the structure is unstable.", "The Born charges, as means over directions and each element's atoms, are 1.14 for Li, 8.71 for Os and −3.29 for O. A line's dipole needn't follow from the mean Born charges, since their principal values run from −6.62 to −1.26 for O.", "An imaginary frequency means that in r²SCAN the crystal would distort along that vibration. Moving the atoms along the vibration at 152i cm⁻¹ would lower the space group to R3c.", "The remaining notes are on the crystal's structure and ground state.", "The crystal lies 7 meV per atom above another structure of this formula, one from the Materials Project in space group R3c.", "Without a U, the gap in r²SCAN of a compound with moments on an open d shell can be several times too narrow."]}, "run_times": {"this_property": ["r²SCAN finite-difference Γ-point phonons with their ground state (10 atoms, 6×6×6 k-mesh, spin-polarised): 95 s on 16 vCPUs (Intel Xeon).", "r²SCAN single point with Berry-phase polarisation, 6 runs (10 atoms, 8×8×8 k-mesh, spin-polarised): 6 to 43 s each on 16 vCPUs (Intel Xeon), summing to 2.8 min.", "HSE06 single point (10 atoms, 108 k-points, spin-polarised): 14 s on 16 vCPUs (Intel Xeon).", "HSE06 DFPT permittivity and Born charges with their ground state (10 atoms, 108 k-points, further k-points of its own for the field's response, spin-polarised): 7.2 min on 32 vCPUs (Intel Xeon).", "Together these used 5.1 vCPU-hours."]}}